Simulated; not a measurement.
{"defect": "a vacancy of O", "passivant": "S", "place": "0.3 Å into the amorphous HfO₂ from interface 1, amorphous HfO₂ under amorphous SiO₂", "stack": "amorphous HfO₂ on amorphous SiO₂", "series": ["the passivants of one O vacancy (at O71, a vacancy of O) in a stack of amorphous HfO₂ on amorphous SiO₂, by the passivant"], "model": "The clean cell has 225 atoms and is 11.0 × 11.0 Å in the plane. It repeats 12 Å of amorphous HfO₂ and 12 Å of amorphous SiO₂, with no vacuum. The periodic stack has 12 Å of amorphous HfO₂ and 12 Å of amorphous SiO₂, with two abrupt interfaces and no hydrogen. Both glasses were melted and quenched together, with walls to keep their cations from mixing, on the learned potential NEP89, and then annealed on the learned potential PET-MAD, while a restraint kept the layers from polarising along the normal. This one was chosen from 12 that r²SCAN relaxed, by their energies, gaps, built-in fields and odd coordinations. r²SCAN aged it by keeping whichever of 441 local disturbances lowered it, and relaxed its atoms and its period at a fixed area. It is one model of many possible local structures.", "method": "Plane-wave PAW DFT in our DFT code, with waves that fade out about a cutoff of 510 eV and end at 561, the one k-point (¼, ¼, ¼) and 0.01 eV of Gaussian smearing. The meta-GGA r²SCAN and the screened hybrid HSE06 each relaxed all the atoms, at a fixed lattice. The learned potential PET-MAD, which knows no charge, relaxed 74 starts of the bare defect and 48 with the passivant, and proposed their forms. Rough neutral single points, and then the relaxed states' orbitals, suggested which charges could be stable with the Fermi level between about -0.8 and 6.6 eV on HSE06's scale below. No charge past ±4 was tried, nor past ±2 in a cell that differs from the clean one only by an O atom or an added H. This case is an exception, as its search went on to +6. r²SCAN relaxed the likeliest forms, and any that were built by rule, with the charge +2, +1, 0 or −1 when bare and +6, +5, +4, +3, +2, +1, 0, −1 or −2 with the passivant. In each charge that the bare defect or the passivated one held, it also relaxed any new form among the lowest two that another learned potential found from those forms and 32 or more distortions. For the bare and the passivated defect that search had two rounds, whose starts and forms are counted together, repeats included. The second had more and other distortions, and handed up to twice as many forms to r²SCAN. At the last, one or more charges were also relaxed from the next charge's atoms. HSE06 relaxed the lowest of them, and further starts. Each charge's lowest state was then solved again with a free spin and a search for lower electronic states. A charge counts only if it stays at the defect, and its periodic images are removed by this study's own solution of Komsa and Pasquarello's model for layered dielectrics. The single points are only of the charges that HSE06 holds. So small a cell can't show a shallow level. A layer's band edges are calculated apart, in the same functional on a k-mesh, and lined up by the potential at its inner atoms. They are the bulk material's, and lack a thin layer's confinement, though a monolayer's are those of the lone sheet. A crystal's have r²SCAN's shift from spin–orbit coupling, which nothing else has, and a glass's lie in the tails of its bands. No energy has vibrations or temperature.", "known_errors": "Against 10 measured activation energies of H₂'s reaction with dangling bonds and of the H's loss, with zero-point terms, HSE06 was 0.35 eV off on average (16% of their size). That missed our marks, but beat predicting no change between like cases. The others' mean misses were: HISS 0.36 eV (17%), r²SCAN 0.39 eV (18%). At the Si and Ge of a channel, its barriers counted from H₂ in the gas were on average 0.33 eV too low (21%), and its energies to free an H atom 0.48 eV too high (18%). Some of the measured barriers count from H₂ dissolved in the oxide, which could move that first error by 0.1 eV (6%) either way. Those are all in Si, SiGe, SiC or SiO₂, and no other material's, passivant's or step's energy was checked. r²SCAN's anharmonic X–H stretches were on average 2.6% from 12 measured ones, some of them on free surfaces. That failed our check, as it did no better between like cases than predicting no change. Against 10 measured levels of dangling bonds at Si and SiC under SiO₂, HSE06 was 0.58 eV off on average (28% of the gap). That failed our check, as it did no better between like cases than predicting no change. On Si its +1/0 levels were on average 0.31 eV too low (28%), and its 0/−1 levels 0.13 eV too high (12%). On SiC those of a C adatom over a second-layer C, which may not be the measured centre, were 2.01 eV too high (62%). Against 46 measured levels of main-group defects in bulk crystals, placed in the middle of such stacks' channels, HSE06 gave a value for 43, and was 0.13 eV off on average (7% of the gap). That missed our marks, but beat predicting no change between like cases. Against 24 measured levels of transition metals placed likewise, HSE06 was 0.18 eV off on average (13% of the gap). That passed our check. Against 9 measured levels in insulators, which are less surely assigned, HSE06 gave a value for 7, and was 0.54 eV off on average (8% of the insulator's calculated gap), mostly too low. That missed our marks, but beat predicting no change between like cases. Against 36 measured valence offsets at insulators, HSE06 was 0.73 eV off on average (36% of their size), mostly too low. That missed our marks, but beat predicting no change between like cases. HSE06's isotropic hyperfine couplings were a median of 22% from 9 measured ones. That missed our marks, but beat predicting no change between like cases. This stack's HSE06 barrier for holes from amorphous HfO₂ into amorphous SiO₂, as a mean over its interfaces, is 0.37 eV (36%) under the median of 2 laboratories' measurements. A 4×4 k-mesh moved r²SCAN's formation energies of seven defects by up to 0.03 eV (about 1%) in a stack on Si that is 12 Å wide, and a Si vacancy's by 0.18 eV (about 5%) in one of 11 Å. The search for forms had one round unless the method says two, and it can miss a lower one, above all in a glass. After one round, a harder search put some charge over 0.1 eV lower in r²SCAN in 18 of 70 random defects, by 0.55 eV on average (19% of those formation energies) and up to 1.3. After two, a third round did so in 8 of 50 others, by 0.47 eV on average (23% of those formation energies) and up to 1.0. A state with fewer than two unpaired electrons had our DFT code's light search for lower electronic states, and its standard one lowered none of 180 such states. In 139 defects, VASP's r²SCAN levels on the same structures differed by 0.02 eV on average (0.8% of the first layer's HSE06 gap). In 73 cases drawn at random, a wider search from another seed found a passivated form over 0.1 eV lower in r²SCAN for 21, by up to 3.44 eV (74% of its binding energy). In 69 cases, VASP's r²SCAN binding energy on the same structures differed by 0.03 eV on average (0.5%).", "notes": ["In HSE06's charge +6 the passivant has left the vacancy's neighbours, and bonds only to O91, O100 and O177. That charge's energies and levels are those of the open vacancy with the passivant beside it.", "In HSE06's charge +5 the passivant has left the vacancy's neighbours, and bonds only to O91 and O100. The stack's own O100 lies within 1.2 Å of the vacant site, so that charge's energies and levels aren't those of an open vacancy.", "Bare: No vacancy was annealed. An ionic glass can close up around an ionised one, so charge +2 may reach lower forms, which would raise its levels. In two bulk cells of amorphous IGZO, anneals gained 0.5 to 0.9 eV, though much of that may have been the glass's own ageing.", "With the passivant: In HSE06 these atoms have left their sites in the clean stack, by up to 2.0 Å: in charge +6, O100 and Si131; in charge +5, O100, Si131 and O196; in charge +4 and +3, Si131. The energies and levels of such a charge include that rearrangement.", "With the passivant: In HSE06's charge +6 and +5 the stack has rebonded well beyond the defect, and an atom over 5 Å away has moved by over 1 Å. Its energy and levels include that rearrangement.", "With the passivant: In HSE06 the far atoms' potential fits the model of charge +6, +5 and +4 poorly, so its correction is less sure.", "With the passivant: A level within about 1 eV of an edge of amorphous HfO₂ may be that of a carrier which the glass traps by itself, beside the defect."], "conventions": "Edges, levels and orbitals count from each functional's own valence edge of amorphous HfO₂, where that layer comes nearest to the bare defect. A built-in field makes that edge vary with depth, which moves any energy that changes the charge. A binding energy is what it takes to remove the passivant, and a reaction energy is negative where passivation gives energy off. A solid element has its r²SCAN structure, a dense k-mesh, and no spin unless it's Cr, Mn, Fe, Co or Ni. An energy at an edge or at mid-gap has the Fermi level there in amorphous HfO₂, and each defect in its lowest held charge. Atoms keep their numbers in the clean stack, added ones follow those, and z runs across the layers. Each near atom is at its periodic image nearest the defect, so a bond may cross the cell's edge. An IAO charge is an atom's charge in our DFT code's intrinsic atomic orbitals.", "band_edges_eV": {"HSE06": {"amorphous HfO₂": {"valence": 0.0, "conduction": 5.55}, "amorphous SiO₂": {"valence": -0.83, "conduction": 6.64}}, "HISS": {"amorphous HfO₂": {"valence": 0.0, "conduction": 6.36}, "amorphous SiO₂": {"valence": -0.94, "conduction": 7.61}}, "TASK": {"amorphous HfO₂": {"valence": 0.0, "conduction": 5.32}, "amorphous SiO₂": {"valence": -0.85, "conduction": 7.65}}, "r²SCAN": {"amorphous HfO₂": {"valence": 0.0, "conduction": 4.44}, "amorphous SiO₂": {"valence": -0.75, "conduction": 5.62}}}, "binding_energy_eV": {"against a free S atom": {"with both in charge +2": {"HSE06": 1.65, "HISS": 1.63, "r²SCAN": 1.87}, "with both in charge +1": {"HSE06": 3.26, "HISS": 3.3, "r²SCAN": 3.58}, "with both in charge 0": {"HSE06": 4.72, "HISS": 4.85, "r²SCAN": 5.05}, "at the valence edge": {"HSE06": 9.26, "HISS": 11.11}, "at mid-gap": {"HSE06": 3.95, "HISS": 3.75, "r²SCAN": 4.73}}}, "reaction_energy_at_mid-gap_eV": {"exchanging atoms with orthorhombic S₈": {"r²SCAN": -1.78}, "from H₂S, giving off H₂": {"r²SCAN": -1.5}}, "effect on the gap of amorphous HfO₂": {"bare, it has a deep level in the gap; with the passivant, it has a deep level in the gap, but in charge +6 and +5 the passivant has left the vacancy, though the search didn't reach charge +8, which may be lower": ["HSE06", "HISS", "TASK", "r²SCAN"]}, "lowest_held_charges_as_the_Fermi_level_rises_through_that_gap": {"passivated": {"HSE06": ["+6", "+5", "0", "−1", "−2"], "HISS": ["+6", "+5", "0", "−1", "−2"], "TASK": ["+6", "+5", "0", "−1", "−2"], "r²SCAN": ["+6", "+5", "0", "−1"]}}, "charge_transition_levels_eV": {"bare": {"+2/+1, which are never the lowest together in HSE06": {"HSE06": 3.99, "HISS": 4.53, "TASK": 3.81, "r²SCAN": 3.11}, "+2/0": {"HSE06": 3.16, "HISS": 3.73, "TASK": 2.87, "r²SCAN": 2.38}, "+1/0, which are never the lowest together in HSE06": {"HSE06": 2.33, "HISS": 2.93, "TASK": 1.93, "r²SCAN": 1.65}}, "passivated": {"+6/+5": {"HSE06": 1.56, "HISS": 1.96, "TASK": 0.7, "r²SCAN": 0.54}, "+5/+4, which are never the lowest together in HSE06": {"HSE06": 1.94, "HISS": 2.4, "TASK": 2.12, "r²SCAN": 1.26}, "+5/0": {"HSE06": 1.86, "HISS": 2.35, "TASK": 1.27, "r²SCAN": 1.05}, "+4/+3, which are never the lowest together in HSE06": {"HSE06": 2.24, "HISS": 2.71, "TASK": 1.35, "r²SCAN": 1.34}, "+3/+2, which are never the lowest together in HSE06": {"HSE06": 1.86, "HISS": 2.4, "TASK": 1.07, "r²SCAN": 1.08}, "+2/+1, which are never the lowest together in HSE06": {"HSE06": 2.39, "HISS": 2.86, "TASK": 1.66, "r²SCAN": 1.4}, "+1/0, which are never the lowest together in HSE06": {"HSE06": 0.87, "HISS": 1.38, "TASK": 0.13, "r²SCAN": 0.19}, "0/−1": {"HSE06": 5.14, "HISS": 5.79, "TASK": 4.89, "r²SCAN": 4.32}, "−1/−2": {"HSE06": 5.43, "HISS": 6.27, "TASK": 5.18}}}, "agreement_of_the_functionals": {"spread_of_the_binding_energy_at_mid-gap": "0.98 eV, or 25% of HSE06's binding energy", "all_give_the_reaction_with_the_elements_one_sign": true}, "bare_at_mid-gap_in_HSE06": [{"charge": "+2", "net_spin_moment_mu_B": 0, "atoms": [{"atom": "Si131", "bonds_angstrom": {"O61": 1.587, "O83": 1.614, "O76": 1.637, "O209": 1.707}, "bond_angles_degrees": [88.8, 109.0, 111.6, 111.7, 114.9, 119.1], "iao_charge": 1.8, "iao_charge_in_the_clean_stack": 1.78}, {"atom": "Hf19", "bonds_angstrom": {"O100": 1.929, "O43": 1.95, "O47": 2.061, "O198": 2.067, "O209": 2.132}, "iao_charge": 1.58, "iao_charge_in_the_clean_stack": 1.55}, {"atom": "Hf10", "bonds_angstrom": {"O179": 1.916, "O177": 2.047, "O91": 2.052, "O215": 2.063, "O195": 2.161}, "iao_charge": 1.6, "iao_charge_in_the_clean_stack": 1.6}, {"atom": "O220", "bonds_angstrom": {"Hf17": 2.021, "Hf8": 2.079, "Hf25": 2.121}, "bond_angles_degrees": [109.6, 112.6, 122.4], "iao_charge": -0.77, "iao_charge_in_the_clean_stack": -0.79}, {"atom": "Hf11", "bonds_angstrom": {"O181": 1.987, "O84": 2.048, "O194": 2.132, "O163": 2.166, "O204": 2.167, "O65": 2.178}, "iao_charge": 1.6, "iao_charge_in_the_clean_stack": 1.6}, {"atom": "O69", "bonds_angstrom": {"Hf8": 2.096, "Hf20": 2.098, "Hf34": 2.117}, "bond_angles_degrees": [98.2, 103.2, 114.3], "iao_charge": -0.78, "iao_charge_in_the_clean_stack": -0.83}, {"atom": "Hf20", "bonds_angstrom": {"O106": 2.071, "O222": 2.094, "O69": 2.098, "O195": 2.125, "O109": 2.127, "O91": 2.136}, "iao_charge": 1.56, "iao_charge_in_the_clean_stack": 1.57}, {"atom": "O50", "bonds_angstrom": {"Hf40": 2.009, "Hf34": 2.058, "Hf14": 2.277}, "bond_angles_degrees": [92.4, 108.8, 147.5], "iao_charge": -0.77, "iao_charge_in_the_clean_stack": -0.78}], "distances_across_the_defect_angstrom": {"Si131–Hf19": 3.55}, "new_bonds_angstrom": {"Hf14–O50": 2.28, "Hf39–O105": 2.67, "Si131–O209": 1.71}, "broken_bonds_angstrom": {"Hf10–O220": 2.95, "Hf11–O69": 3.14, "Hf20–O50": 2.97, "Hf28–O89": 2.99, "Hf35–O43": 2.98}, "largest_move_of_a_host_atom_angstrom": {"within 5 Å": 1.68, "beyond": 0.57}, "included_correction_for_periodic_images_eV": 0.28}], "passivated_in_HSE06": [{"charge": "+6", "net_spin_moment_mu_B": 0, "atoms": [{"atom": "S226", "bonds_angstrom": {"O91": 1.471, "O100": 1.601, "O177": 1.623}, "bond_angles_degrees": [95.7, 98.6, 104.3], "iao_charge": 1.69}, {"atom": "Hf6", "bonds_angstrom": {"O107": 2.037, "O98": 2.045, "O77": 2.048, "O171": 2.116, "O80": 2.189, "O191": 2.336, "O79": 2.489}, "iao_charge": 1.59, "iao_charge_in_the_clean_stack": 1.6}, {"atom": "O119", "bonds_angstrom": {"Hf34": 1.921, "Hf18": 1.991}, "bond_angles_degrees": [142.4], "iao_charge": -0.72, "iao_charge_in_the_clean_stack": -0.73}, {"atom": "Hf7", "bonds_angstrom": {"O202": 1.977, "O219": 2.086, "O189": 2.096, "O224": 2.104, "O108": 2.126, "O211": 2.137}, "iao_charge": 1.55, "iao_charge_in_the_clean_stack": 1.49}, {"atom": "O184", "bonds_angstrom": {"Hf9": 2.002, "Hf13": 2.04, "Hf37": 2.753}, "bond_angles_degrees": [93.6, 104.9, 147.1], "iao_charge": -0.77, "iao_charge_in_the_clean_stack": -0.79}, {"atom": "Hf8", "bonds_angstrom": {"O163": 1.903, "O220": 2.068, "O193": 2.097, "O69": 2.108, "O194": 2.215, "O100": 2.511}, "iao_charge": 1.56, "iao_charge_in_the_clean_stack": 1.52}, {"atom": "O91", "bonds_angstrom": {"S226": 1.471, "Hf10": 2.531}, "bond_angles_degrees": [98.7], "iao_charge": -0.82, "iao_charge_in_the_clean_stack": -0.77}, {"atom": "Hf9", "bonds_angstrom": {"O163": 1.973, "O160": 1.99, "O184": 2.002, "O56": 2.113, "O113": 2.188, "O64": 2.42}, "iao_charge": 1.57, "iao_charge_in_the_clean_stack": 1.58}], "new_bonds_angstrom": {"Hf6–O79": 2.49, "Hf8–O194": 2.22, "Hf9–O64": 2.42, "Hf10–O210": 2.19, "Hf12–O74": 2.5, "Hf12–O178": 2.8, "Hf14–O50": 2.33, "Hf14–O171": 2.31, "Hf20–O80": 2.35, "Hf22–O102": 2.47, "Hf23–O215": 2.17, "Hf35–O120": 2.26, "Hf38–O103": 2.29, "Hf39–O105": 2.35, "O91–S226": 1.47, "O100–S226": 1.6, "Si131–O196": 1.6, "Si134–O180": 1.76, "O177–S226": 1.62}, "broken_bonds_angstrom": {"Hf6–O119": 3.28, "Hf7–O184": 3.04, "Hf8–O91": 2.89, "Hf9–O204": 3.51, "Hf11–O69": 4.12, "Hf11–O163": 3.72, "Hf12–O194": 4.25, "Hf14–O198": 2.99, "Hf20–O50": 3.27, "Hf20–O91": 3.36, "Hf23–O83": 3.18, "Hf24–O195": 3.2, "Hf28–O89": 3.22, "Hf30–O64": 3.37, "Hf34–O86": 3.36, "Hf35–O43": 3.32, "Hf38–O109": 3.25, "Si134–O196": 3.0}, "largest_move_of_a_host_atom_angstrom": {"within 5 Å": 1.86, "beyond": 1.45}, "included_correction_for_periodic_images_eV": 0.42}, {"charge": "+5", "net_spin_moment_mu_B": 1, "atoms": [{"atom": "S226", "bonds_angstrom": {"O91": 1.492, "O100": 1.551}, "bond_angles_degrees": [108.8], "iao_charge": 1.24}, {"atom": "Hf6", "bonds_angstrom": {"O98": 2.048, "O107": 2.053, "O77": 2.082, "O171": 2.106, "O80": 2.206, "O79": 2.262, "O191": 2.359}, "iao_charge": 1.58, "iao_charge_in_the_clean_stack": 1.6}, {"atom": "O119", "bonds_angstrom": {"Hf34": 2.067, "Hf8": 2.096, "Hf18": 2.15}, "bond_angles_degrees": [90.9, 124.6, 140.6], "iao_charge": -0.76, "iao_charge_in_the_clean_stack": -0.73}, {"atom": "Hf7", "bonds_angstrom": {"O202": 2.011, "O219": 2.079, "O189": 2.088, "O224": 2.109, "O108": 2.125, "O211": 2.143}, "iao_charge": 1.56, "iao_charge_in_the_clean_stack": 1.49}, {"atom": "O184", "bonds_angstrom": {"Hf9": 1.967, "Hf13": 2.069, "Hf37": 2.713}, "bond_angles_degrees": [93.3, 105.8, 147.5], "iao_charge": -0.76, "iao_charge_in_the_clean_stack": -0.79}, {"atom": "Hf8", "bonds_angstrom": {"O163": 1.933, "O119": 2.096, "O193": 2.133, "O69": 2.16, "O194": 2.205, "O220": 2.311}, "iao_charge": 1.63, "iao_charge_in_the_clean_stack": 1.52}, {"atom": "O91", "bonds_angstrom": {"S226": 1.492, "Hf10": 2.188}, "bond_angles_degrees": [137.2], "iao_charge": -0.74, "iao_charge_in_the_clean_stack": -0.77}, {"atom": "O100", "bonds_angstrom": {"S226": 1.551, "Hf19": 2.108}, "bond_angles_degrees": [139.7], "iao_charge": -0.78, "iao_charge_in_the_clean_stack": -0.8}], "new_bonds_angstrom": {"Hf6–O79": 2.26, "Hf8–O119": 2.1, "Hf8–O194": 2.2, "Hf9–O64": 2.75, "Hf12–O74": 2.37, "Hf12–O178": 2.74, "Hf14–O50": 2.15, "Hf19–O76": 2.21, "Hf20–O80": 2.36, "Hf23–O215": 2.13, "Hf35–O120": 2.39, "Hf38–O103": 2.57, "Hf39–O105": 2.28, "Hf40–O209": 2.39, "O44–Si136": 1.95, "O91–S226": 1.49, "O100–S226": 1.55, "Si131–O196": 1.59, "Si134–O180": 1.73}, "broken_bonds_angstrom": {"Hf6–O119": 3.64, "Hf7–O184": 3.11, "Hf8–O91": 3.74, "Hf8–O100": 3.33, "Hf9–O204": 3.6, "Hf10–O220": 3.44, "Hf11–O69": 4.62, "Hf11–O163": 4.1, "Hf12–O194": 4.16, "Hf17–O78": 3.01, "Hf20–O50": 3.24, "Hf20–O91": 3.23, "Hf23–O83": 3.04, "Hf23–O180": 3.11, "Hf24–O195": 2.98, "Hf25–O100": 2.95, "Hf28–O89": 3.2, "Hf30–O84": 2.84, "Hf34–O86": 3.01, "Hf35–O43": 3.55, "Hf38–O109": 2.94, "Si134–O196": 3.56}, "largest_move_of_a_host_atom_angstrom": {"within 5 Å": 2.02, "beyond": 1.41}, "hirshfeld_spins": {"S226": 0.57, "O91": 0.19, "O100": 0.14}, "hyperfine_couplings_MHz": [{"atom": "S226", "isotope": "S-33", "isotropic": 34.1, "principal_values": [-42.8, -35.1, 180.2]}, {"atom": "O91", "isotope": "O-17", "isotropic": -26.1, "principal_values": [-96.3, 7.6, 10.5]}, {"atom": "O100", "isotope": "O-17", "isotropic": -15.3, "principal_values": [-62.7, 7.3, 9.5]}, {"atom": "Hf10", "isotope": "Hf-177", "isotropic": 17.8, "principal_values": [16.3, 16.4, 20.7]}], "localised_orbitals": [{"eV": 0.26, "spin": "up", "filling": 1.0, "share_on_the_near_atoms": 0.96, "largest_shares": {"S226": 0.52, "O91": 0.2, "O100": 0.16}}, {"eV": 2.99, "spin": "down", "filling": 0.0, "share_on_the_near_atoms": 0.95, "largest_shares": {"S226": 0.54, "O91": 0.17, "O100": 0.12}}], "included_correction_for_periodic_images_eV": 0.64}, {"charge": "+4", "net_spin_moment_mu_B": 0, "atoms": [{"atom": "S226", "bonds_angstrom": {"O91": 1.555, "O177": 1.7, "Hf19": 2.902}, "bond_angles_degrees": [99.6, 100.9, 106.8], "iao_charge": 0.83}, {"atom": "Hf9", "bonds_angstrom": {"O184": 1.999, "O160": 2.02, "O163": 2.072, "O113": 2.077, "O56": 2.085, "O100": 2.793}, "iao_charge": 1.58, "iao_charge_in_the_clean_stack": 1.58}, {"atom": "O204", "bonds_angstrom": {"Hf12": 2.083, "Hf11": 2.098, "Hf13": 2.117}, "bond_angles_degrees": [98.3, 128.1, 129.7], "iao_charge": -0.77, "iao_charge_in_the_clean_stack": -0.78}, {"atom": "Hf10", "bonds_angstrom": {"O179": 1.949, "O195": 1.998, "O215": 2.12, "O210": 2.194, "O177": 2.251, "O220": 2.518, "O219": 2.732}, "iao_charge": 1.6, "iao_charge_in_the_clean_stack": 1.6}, {"atom": "O91", "bonds_angstrom": {"S226": 1.555, "Hf8": 2.184}, "bond_angles_degrees": [117.5], "iao_charge": -0.81, "iao_charge_in_the_clean_stack": -0.77}, {"atom": "Hf11", "bonds_angstrom": {"O194": 2.009, "O181": 2.05, "O84": 2.092, "O204": 2.098, "O65": 2.141, "O163": 2.279}, "iao_charge": 1.6, "iao_charge_in_the_clean_stack": 1.6}, {"atom": "O69", "bonds_angstrom": {"Hf20": 2.028, "Hf8": 2.049, "Hf34": 2.188}, "bond_angles_degrees": [96.4, 112.4, 133.2], "iao_charge": -0.75, "iao_charge_in_the_clean_stack": -0.83}, {"atom": "Hf12", "bonds_angstrom": {"O70": 2.013, "O221": 2.034, "O204": 2.083, "O65": 2.094, "O99": 2.108, "O74": 2.612}, "iao_charge": 1.6, "iao_charge_in_the_clean_stack": 1.57}], "new_bonds_angstrom": {"Hf6–O79": 2.72, "Hf9–O100": 2.79, "Hf10–O210": 2.19, "Hf10–O219": 2.73, "Hf12–O74": 2.61, "Hf14–O171": 2.42, "Hf19–S226": 2.9, "Hf23–O215": 2.07, "Hf35–O120": 2.39, "Hf38–O103": 2.52, "Hf39–O105": 2.52, "O91–S226": 1.55, "Si131–O196": 1.6, "Si134–O180": 1.73, "O177–S226": 1.7}, "broken_bonds_angstrom": {"Hf9–O204": 3.17, "Hf10–O91": 3.08, "Hf11–O69": 3.47, "Hf12–O194": 3.22, "Hf20–O91": 3.5, "Hf23–O83": 3.22, "Hf23–O180": 2.88, "Hf24–O195": 3.32, "Hf28–O89": 3.11, "Hf35–O43": 3.21, "Hf38–O109": 2.93, "Hf40–O207": 3.13, "Si134–O196": 3.07}, "largest_move_of_a_host_atom_angstrom": {"within 5 Å": 1.64, "beyond": 0.73}, "localised_orbitals": [{"eV": 0.52, "spin": "both", "filling": 1.0, "share_on_the_near_atoms": 0.94, "largest_shares": {"S226": 0.5, "O91": 0.21, "O177": 0.08}}, {"eV": 4.45, "spin": "both", "filling": 0.0, "share_on_the_near_atoms": 0.8, "largest_shares": {"S226": 0.25, "Hf19": 0.19, "O177": 0.09, "Hf10": 0.08}}], "included_correction_for_periodic_images_eV": 0.12}, {"charge": "+3", "net_spin_moment_mu_B": 1, "atoms": [{"atom": "S226", "bonds_angstrom": {"O91": 1.573, "Hf19": 2.799}, "bond_angles_degrees": [117.3], "iao_charge": 0.45}, {"atom": "Hf9", "bonds_angstrom": {"O184": 2.012, "O160": 2.044, "O56": 2.067, "O113": 2.121, "O163": 2.182, "O100": 2.514}, "iao_charge": 1.6, "iao_charge_in_the_clean_stack": 1.58}, {"atom": "O204", "bonds_angstrom": {"Hf13": 2.064, "Hf12": 2.068, "Hf11": 2.127}, "bond_angles_degrees": [91.9, 131.9, 133.6], "iao_charge": -0.77, "iao_charge_in_the_clean_stack": -0.78}, {"atom": "Hf10", "bonds_angstrom": {"O179": 1.92, "O177": 2.038, "O195": 2.039, "O215": 2.141, "O210": 2.236, "O220": 2.784}, "iao_charge": 1.6, "iao_charge_in_the_clean_stack": 1.6}, {"atom": "O91", "bonds_angstrom": {"S226": 1.573, "Hf8": 2.174}, "bond_angles_degrees": [105.2], "iao_charge": -0.73, "iao_charge_in_the_clean_stack": -0.77}, {"atom": "Hf11", "bonds_angstrom": {"O181": 2.011, "O84": 2.043, "O194": 2.113, "O204": 2.127, "O163": 2.15, "O65": 2.177}, "iao_charge": 1.6, "iao_charge_in_the_clean_stack": 1.6}, {"atom": "O69", "bonds_angstrom": {"Hf20": 2.018, "Hf8": 2.128, "Hf34": 2.161}, "bond_angles_degrees": [97.0, 124.2, 126.5], "iao_charge": -0.77, "iao_charge_in_the_clean_stack": -0.83}, {"atom": "Hf17", "bonds_angstrom": {"O194": 1.937, "O56": 2.026, "O219": 2.069, "O211": 2.073, "O220": 2.075}, "iao_charge": 1.56, "iao_charge_in_the_clean_stack": 1.56}], "new_bonds_angstrom": {"Hf6–O79": 2.5, "Hf9–O100": 2.51, "Hf10–O210": 2.24, "Hf14–O50": 2.23, "Hf19–S226": 2.8, "Hf20–O80": 2.56, "Hf23–O215": 2.09, "Hf35–O120": 2.73, "Hf37–O186": 2.56, "Hf38–O73": 2.83, "Hf38–O103": 2.53, "Hf39–O105": 2.36, "O91–S226": 1.57, "Si131–O196": 1.61, "Si134–O180": 1.74}, "broken_bonds_angstrom": {"Hf9–O204": 3.13, "Hf10–O91": 2.95, "Hf11–O69": 3.55, "Hf17–O78": 2.84, "Hf20–O50": 3.18, "Hf20–O91": 3.19, "Hf23–O83": 3.24, "Hf24–O195": 3.18, "Hf28–O89": 3.15, "Hf35–O43": 3.3, "Hf38–O109": 2.98, "Si134–O196": 3.12}, "largest_move_of_a_host_atom_angstrom": {"within 5 Å": 1.8, "beyond": 0.75}, "hirshfeld_spins": {"S226": 0.65, "O91": 0.2}, "hyperfine_couplings_MHz": [{"atom": "S226", "isotope": "S-33", "isotropic": 20.9, "principal_values": [-56.9, -50.7, 170.3]}, {"atom": "O91", "isotope": "O-17", "isotropic": -21.3, "principal_values": [-94.2, 14.2, 16.1]}, {"atom": "O83", "isotope": "O-17", "isotropic": -22.8, "principal_values": [-31.8, -18.4, -18.3]}, {"atom": "O177", "isotope": "O-17", "isotropic": -14.8, "principal_values": [-21.6, -11.4, -11.2]}], "localised_orbitals": [{"eV": 0.01, "spin": "up", "filling": 1.0, "share_on_the_near_atoms": 0.92, "largest_shares": {"S226": 0.51, "O91": 0.23}}, {"eV": 0.05, "spin": "up", "filling": 1.0, "share_on_the_near_atoms": 0.94, "largest_shares": {"S226": 0.56, "O91": 0.2}}, {"eV": 0.26, "spin": "down", "filling": 1.0, "share_on_the_near_atoms": 0.93, "largest_shares": {"S226": 0.52, "O91": 0.22}}, {"eV": 2.84, "spin": "down", "filling": 0.0, "share_on_the_near_atoms": 0.95, "largest_shares": {"S226": 0.59, "O91": 0.17}}], "included_correction_for_periodic_images_eV": 0.1}, {"charge": "+2", "net_spin_moment_mu_B": 0, "atoms": [{"atom": "S226", "bonds_angstrom": {"O91": 1.605, "Si131": 2.163, "Hf19": 2.556}, "bond_angles_degrees": [99.3, 113.8, 114.7], "iao_charge": 0.29}, {"atom": "Hf9", "bonds_angstrom": {"O184": 2.01, "O160": 2.034, "O56": 2.064, "O113": 2.14, "O163": 2.175, "O100": 2.56}, "iao_charge": 1.61, "iao_charge_in_the_clean_stack": 1.58}, {"atom": "O204", "bonds_angstrom": {"Hf13": 2.063, "Hf12": 2.065, "Hf11": 2.135}, "bond_angles_degrees": [91.7, 131.8, 133.9], "iao_charge": -0.77, "iao_charge_in_the_clean_stack": -0.78}, {"atom": "Hf10", "bonds_angstrom": {"O179": 1.922, "O195": 2.027, "O177": 2.033, "O215": 2.135, "O210": 2.255, "O220": 2.705}, "iao_charge": 1.59, "iao_charge_in_the_clean_stack": 1.6}, {"atom": "O91", "bonds_angstrom": {"S226": 1.605, "Hf8": 2.15}, "bond_angles_degrees": [114.4], "iao_charge": -0.81, "iao_charge_in_the_clean_stack": -0.77}, {"atom": "Hf11", "bonds_angstrom": {"O181": 2.008, "O84": 2.024, "O194": 2.126, "O163": 2.135, "O204": 2.135, "O65": 2.21}, "iao_charge": 1.59, "iao_charge_in_the_clean_stack": 1.6}, {"atom": "O69", "bonds_angstrom": {"Hf20": 2.016, "Hf8": 2.082, "Hf34": 2.215}, "bond_angles_degrees": [97.3, 126.8, 127.8], "iao_charge": -0.77, "iao_charge_in_the_clean_stack": -0.83}, {"atom": "Hf17", "bonds_angstrom": {"O194": 1.947, "O56": 2.02, "O219": 2.072, "O220": 2.077, "O211": 2.086}, "iao_charge": 1.56, "iao_charge_in_the_clean_stack": 1.56}], "new_bonds_angstrom": {"Hf6–O79": 2.5, "Hf9–O100": 2.56, "Hf10–O210": 2.25, "Hf14–O50": 2.26, "Hf19–S226": 2.56, "Hf20–O80": 2.45, "Hf23–O215": 2.29, "Hf38–O103": 2.76, "Hf39–O105": 2.33, "O91–S226": 1.6, "Si131–S226": 2.16}, "broken_bonds_angstrom": {"Hf9–O204": 3.11, "Hf10–O91": 3.19, "Hf11–O69": 3.68, "Hf17–O78": 2.84, "Hf20–O50": 3.16, "Hf20–O91": 3.62, "Hf24–O195": 3.22, "Hf28–O89": 3.18, "Hf35–O43": 3.05, "Hf38–O109": 2.87}, "largest_move_of_a_host_atom_angstrom": {"within 5 Å": 1.36, "beyond": 0.71}, "localised_orbitals": [{"eV": -0.36, "spin": "both", "filling": 1.0, "share_on_the_near_atoms": 0.8, "largest_shares": {"S226": 0.27, "O91": 0.26, "Si131": 0.06, "O61": 0.06}}, {"eV": 0.45, "spin": "both", "filling": 1.0, "share_on_the_near_atoms": 0.93, "largest_shares": {"S226": 0.47, "O91": 0.25}}], "included_correction_for_periodic_images_eV": 0.02}, {"charge": "+1", "net_spin_moment_mu_B": 1, "atoms": [{"atom": "S226", "bonds_angstrom": {"Si131": 2.125, "Hf19": 2.731}, "bond_angles_degrees": [99.5], "iao_charge": -0.12}], "new_bonds_angstrom": {"Hf19–S226": 2.73, "Si131–S226": 2.12}, "largest_move_of_a_host_atom_angstrom": {"within 5 Å": 0.7, "beyond": 0.3}, "hirshfeld_spins": {"S226": 0.74}, "hyperfine_couplings_MHz": [{"atom": "S226", "isotope": "S-33", "isotropic": 22.1, "principal_values": [-59.3, -58.9, 184.5]}, {"atom": "O88", "isotope": "O-17", "isotropic": -20.7, "principal_values": [-38.8, -11.7, -11.6]}, {"atom": "O83", "isotope": "O-17", "isotropic": -16.0, "principal_values": [-24.6, -11.7, -11.6]}, {"atom": "O193", "isotope": "O-17", "isotropic": -10.1, "principal_values": [-21.3, -4.6, -4.5]}], "localised_orbitals": [{"eV": 1.5, "spin": "down", "filling": 0.0, "share_on_the_near_atoms": 0.96, "largest_shares": {"S226": 0.7}}], "included_correction_for_periodic_images_eV": 0.06}, {"charge": "0", "net_spin_moment_mu_B": 0, "atoms": [{"atom": "S226", "bonds_angstrom": {"Si131": 2.061, "Hf19": 2.52, "Hf8": 3.043}, "bond_angles_degrees": [81.0, 100.6, 133.3], "iao_charge": -0.53}], "new_bonds_angstrom": {"Hf8–S226": 3.04, "Hf19–S226": 2.52, "Si131–S226": 2.06}, "largest_move_of_a_host_atom_angstrom": {"within 5 Å": 0.41, "beyond": 0.19}, "localised_orbitals": [{"eV": -0.1, "spin": "both", "filling": 1.0, "share_on_the_near_atoms": 0.55, "largest_shares": {"S226": 0.36, "O97": 0.14, "O105": 0.06}}, {"eV": 0.31, "spin": "both", "filling": 1.0, "share_on_the_near_atoms": 0.92, "largest_shares": {"S226": 0.64}}], "included_correction_for_periodic_images_eV": 0.0, "near_atoms_angstrom": {"S226": [0.0, 0.0, 0.0], "Si131": [-0.56, 1.0, 1.71], "Hf19": [1.59, 1.67, -1.02], "O177": [0.99, -2.52, -1.05], "O100": [0.98, 0.48, -2.7], "O83": [-1.65, 2.14, 1.22], "O61": [-1.22, -0.07, 2.71], "O91": [-2.03, -1.48, -1.71], "Hf8": [-1.06, -0.01, -2.85], "O209": [2.38, 1.91, 0.73], "O76": [0.56, 1.83, 2.54], "O88": [0.67, -1.89, 2.48], "O193": [-1.97, 1.56, -2.07], "O47": [0.18, 3.18, -1.21], "Si148": [2.15, 1.58, 2.28], "O198": [3.23, 0.23, -1.36], "Hf10": [-0.92, -3.17, -1.26]}}, {"charge": "−1", "net_spin_moment_mu_B": 1, "atoms": [{"atom": "S226", "bonds_angstrom": {"Si131": 2.053, "Hf19": 2.551, "Hf8": 2.962}, "bond_angles_degrees": [81.6, 99.5, 130.7], "iao_charge": -0.53}, {"atom": "Hf19", "bonds_angstrom": {"O209": 1.954, "O43": 2.127, "O47": 2.135, "O100": 2.174, "O198": 2.286, "S226": 2.551}, "iao_charge": 1.16, "iao_charge_in_the_clean_stack": 1.55}], "new_bonds_angstrom": {"Hf8–S226": 2.96, "Hf19–S226": 2.55, "Si131–S226": 2.05}, "largest_move_of_a_host_atom_angstrom": {"within 5 Å": 0.33, "beyond": 0.16}, "hirshfeld_spins": {"Hf19": 0.47, "Hf14": 0.19}, "hyperfine_couplings_MHz": [{"atom": "Hf19", "isotope": "Hf-177", "isotropic": -37.7, "principal_values": [-58.8, -29.0, -25.4]}, {"atom": "Hf14", "isotope": "Hf-177", "isotropic": -17.1, "principal_values": [-29.9, -17.7, -3.5]}, {"atom": "O43", "isotope": "O-17", "isotropic": 6.9, "principal_values": [-2.0, 10.1, 12.5]}, {"atom": "O198", "isotope": "O-17", "isotropic": -4.5, "principal_values": [-11.6, -1.8, -0.2]}], "localised_orbitals": [{"eV": 0.2, "spin": "down", "filling": 1.0, "share_on_the_near_atoms": 0.48, "largest_shares": {"S226": 0.29, "O97": 0.17, "O78": 0.1, "O105": 0.05}}, {"eV": 0.45, "spin": "up", "filling": 1.0, "share_on_the_near_atoms": 0.91, "largest_shares": {"S226": 0.62}}, {"eV": 0.5, "spin": "down", "filling": 1.0, "share_on_the_near_atoms": 0.92, "largest_shares": {"S226": 0.63}}, {"eV": 4.48, "spin": "up", "filling": 1.0, "share_on_the_near_atoms": 0.62, "largest_shares": {"Hf19": 0.39, "Hf14": 0.14, "O43": 0.08, "O198": 0.07}}], "included_correction_for_periodic_images_eV": 0.01}, {"charge": "−2", "net_spin_moment_mu_B": 0, "atoms": [{"atom": "S226", "bonds_angstrom": {"Si131": 2.046, "Hf19": 2.577, "Hf8": 2.923}, "bond_angles_degrees": [82.2, 99.3, 129.5], "iao_charge": -0.53}], "new_bonds_angstrom": {"Hf8–S226": 2.92, "Hf9–O100": 2.74, "Hf19–S226": 2.58, "Si131–S226": 2.05}, "largest_move_of_a_host_atom_angstrom": {"within 5 Å": 0.38, "beyond": 0.18}, "localised_orbitals": [{"eV": 0.44, "spin": "both", "filling": 1.0, "share_on_the_near_atoms": 0.74, "largest_shares": {"S226": 0.47}}, {"eV": 0.7, "spin": "both", "filling": 1.0, "share_on_the_near_atoms": 0.91, "largest_shares": {"S226": 0.62}}, {"eV": 4.99, "spin": "both", "filling": 1.0, "share_on_the_near_atoms": 0.49, "largest_shares": {"Hf19": 0.31, "Hf1": 0.14, "Hf14": 0.12, "O43": 0.08}}], "included_correction_for_periodic_images_eV": 0.06}], "higher_forms_with_the_passivant": {"charge +6": {"HSE06": [{"eV_higher": 0.38, "net_spin_moment_mu_B": 0, "new_bonds_angstrom": {"Hf6–O79": 2.32, "Hf8–O119": 2.09, "Hf8–O194": 2.18, "Hf9–O64": 2.69, "Hf10–O210": 2.29, "Hf12–O74": 2.39, "Hf12–O178": 2.78, "Hf14–O50": 2.15, "Hf19–O76": 2.25, "Hf20–O80": 2.31, "Hf23–O215": 2.12, "Hf35–O120": 2.34, "Hf38–O103": 2.44, "Hf39–O105": 2.25, "Hf40–O209": 2.53, "O44–Si136": 1.98, "O91–S226": 1.42, "O100–S226": 1.47, "Si131–O196": 1.58, "Si134–O180": 1.72}, "broken_bonds_angstrom": {"Hf6–O119": 3.71, "Hf7–O184": 3.13, "Hf8–O91": 3.79, "Hf8–O100": 3.45, "Hf9–O204": 3.61, "Hf10–O91": 2.93, "Hf10–O220": 3.45, "Hf11–O69": 4.55, "Hf11–O163": 4.21, "Hf12–O194": 4.14, "Hf17–O78": 3.05, "Hf20–O50": 3.4, "Hf20–O91": 3.32, "Hf23–O83": 2.91, "Hf23–O180": 2.99, "Hf24–O195": 3.27, "Hf25–O100": 3.18, "Hf28–O89": 3.24, "Hf35–O43": 3.51, "Hf38–O109": 3.09, "Si134–O196": 3.52}}, {"eV_higher": 0.94, "net_spin_moment_mu_B": 0, "new_bonds_angstrom": {"Hf6–O79": 2.47, "Hf8–O194": 2.46, "Hf9–O64": 2.35, "Hf10–O210": 2.17, "Hf12–O74": 2.55, "Hf14–O50": 2.39, "Hf14–O171": 2.41, "Hf20–O80": 2.43, "Hf22–O102": 2.45, "Hf23–O215": 2.13, "Hf35–O120": 2.31, "Hf38–O103": 2.29, "Hf39–O105": 2.4, "O88–S226": 1.95, "O91–S226": 1.42, "Si131–O196": 1.6, "Si134–O180": 1.73, "O177–S226": 1.57}, "broken_bonds_angstrom": {"Hf6–O119": 3.23, "Hf7–O184": 2.99, "Hf8–O91": 3.7, "Hf9–O204": 3.44, "Hf10–O91": 3.32, "Hf11–O69": 4.09, "Hf11–O163": 3.41, "Hf12–O194": 4.22, "Hf20–O50": 3.03, "Hf20–O91": 4.23, "Hf23–O83": 3.16, "Hf24–O195": 3.22, "Hf28–O89": 3.23, "Hf30–O64": 3.17, "Hf34–O86": 3.37, "Hf35–O43": 3.19, "Hf38–O109": 3.27, "Hf40–O207": 2.94, "Si134–O196": 3.0}}], "r²SCAN": [{"eV_higher": 0.19, "net_spin_moment_mu_B": 0, "new_bonds_angstrom": {"Hf6–O79": 2.32, "Hf8–O119": 2.09, "Hf8–O194": 2.18, "Hf9–O64": 2.63, "Hf10–O210": 2.3, "Hf12–O74": 2.39, "Hf12–O178": 2.8, "Hf14–O50": 2.14, "Hf19–O76": 2.25, "Hf20–O80": 2.3, "Hf23–O215": 2.14, "Hf35–O120": 2.34, "Hf38–O73": 2.8, "Hf38–O103": 2.44, "Hf39–O105": 2.24, "Hf40–O209": 2.54, "O44–Si136": 1.98, "O91–S226": 1.43, "O100–S226": 1.48, "Si131–O196": 1.58, "Si134–O180": 1.72}, "broken_bonds_angstrom": {"Hf6–O119": 3.73, "Hf7–O184": 3.12, "Hf8–O91": 3.82, "Hf8–O100": 3.44, "Hf9–O204": 3.62, "Hf10–O220": 3.44, "Hf11–O69": 4.55, "Hf11–O163": 4.27, "Hf12–O194": 4.13, "Hf17–O78": 3.07, "Hf20–O50": 3.41, "Hf20–O91": 3.32, "Hf23–O83": 2.83, "Hf23–O180": 2.95, "Hf24–O195": 3.24, "Hf25–O100": 3.18, "Hf28–O89": 3.24, "Hf35–O43": 3.49, "Hf38–O109": 3.12, "Si134–O196": 3.52}}]}, "charge +5": {"HSE06": [{"eV_higher": 0.27, "net_spin_moment_mu_B": 1, "new_bonds_angstrom": {"Hf9–O64": 2.81, "Hf10–O210": 2.16, "Hf12–O74": 2.45, "Hf12–O178": 2.78, "Hf14–O171": 2.29, "Hf22–O102": 2.48, "Hf23–O215": 2.08, "Hf35–O120": 2.32, "Hf38–O103": 2.47, "Hf39–O105": 2.31, "O91–S226": 1.5, "Si131–O196": 1.6, "Si134–O180": 1.73, "O177–S226": 1.6}, "broken_bonds_angstrom": {"Hf7–O184": 2.98, "Hf9–O204": 3.41, "Hf10–O91": 2.95, "Hf11–O69": 3.76, "Hf11–O163": 3.42, "Hf12–O194": 3.68, "Hf20–O91": 3.29, "Hf23–O83": 3.22, "Hf23–O180": 3.02, "Hf24–O195": 3.39, "Hf28–O89": 3.21, "Hf35–O43": 3.12, "Hf38–O109": 3.07, "Hf40–O207": 3.08, "Si134–O196": 3.15}}, {"eV_higher": 2.72, "net_spin_moment_mu_B": 1, "new_bonds_angstrom": {"Hf6–O79": 2.3, "Hf9–O64": 2.27, "Hf10–O210": 2.25, "Hf12–O74": 2.55, "Hf14–O50": 2.31, "Hf20–O80": 2.39, "Hf22–O102": 2.49, "Hf23–O215": 2.17, "Hf35–O120": 2.38, "Hf38–O73": 2.83, "Hf38–O103": 2.41, "Hf39–O105": 2.35, "O88–S226": 1.79, "O91–S226": 1.44, "Si131–O196": 1.71}, "broken_bonds_angstrom": {"Hf6–O119": 3.14, "Hf7–O184": 2.84, "Hf8–O91": 4.11, "Hf9–O204": 3.5, "Hf10–O91": 3.77, "Hf11–O69": 4.18, "Hf11–O163": 3.22, "Hf12–O194": 3.71, "Hf20–O50": 3.1, "Hf20–O91": 4.35, "Hf23–O83": 3.14, "Hf24–O195": 3.31, "Hf28–O89": 3.19, "Hf30–O64": 3.26, "Hf34–O86": 3.29, "Hf35–O43": 3.38, "Hf38–O109": 3.21, "Hf40–O207": 3.02}}], "r²SCAN": [{"eV_higher": 0.5, "net_spin_moment_mu_B": 1, "new_bonds_angstrom": {"Hf6–O79": 2.44, "Hf9–O64": 2.35, "Hf10–O210": 2.19, "Hf12–O74": 2.5, "Hf12–O178": 2.83, "Hf14–O50": 2.47, "Hf14–O171": 2.44, "Hf20–O80": 2.48, "Hf23–O215": 2.1, "Hf35–O120": 2.34, "Hf38–O103": 2.35, "Hf39–O105": 2.37, "O91–S226": 1.5, "Si131–O196": 1.61, "Si134–O180": 1.74, "O177–S226": 1.63}, "broken_bonds_angstrom": {"Hf6–O119": 3.1, "Hf7–O184": 2.92, "Hf9–O204": 3.45, "Hf11–O69": 3.96, "Hf11–O163": 3.16, "Hf12–O194": 3.74, "Hf20–O50": 2.93, "Hf20–O91": 3.34, "Hf23–O83": 3.15, "Hf24–O195": 3.25, "Hf28–O89": 3.2, "Hf30–O64": 3.0, "Hf34–O86": 3.26, "Hf35–O43": 3.17, "Hf38–O109": 3.23, "Hf40–O207": 2.93, "Si134–O196": 3.04}}, {"eV_higher": 0.65, "net_spin_moment_mu_B": 1, "new_bonds_angstrom": {"Hf6–O79": 2.4, "Hf10–O210": 2.2, "Hf10–O219": 2.62, "Hf12–O74": 2.54, "Hf12–O178": 2.82, "Hf14–O50": 2.32, "Hf20–O80": 2.54, "Hf23–O215": 2.09, "Hf35–O120": 2.44, "Hf38–O73": 2.81, "Hf38–O103": 2.38, "Hf39–O105": 2.57, "O91–S226": 1.49, "Si131–O196": 1.6, "Si134–O180": 1.74, "O177–S226": 1.63}, "broken_bonds_angstrom": {"Hf6–O119": 2.93, "Hf9–O204": 3.19, "Hf10–O91": 3.1, "Hf11–O69": 3.75, "Hf12–O194": 3.5, "Hf20–O50": 3.01, "Hf20–O91": 3.49, "Hf23–O83": 3.17, "Hf24–O195": 3.19, "Hf28–O89": 3.08, "Hf34–O86": 2.95, "Hf35–O43": 3.26, "Hf38–O109": 3.09, "Hf40–O207": 3.07, "Si134–O196": 2.99}}]}, "charge +4": {"HSE06": [{"eV_higher": 0.47, "net_spin_moment_mu_B": 2, "new_bonds_angstrom": {"Hf6–O79": 2.38, "Hf10–O210": 2.26, "Hf12–O74": 2.45, "Hf12–O178": 2.79, "Hf14–O50": 2.33, "Hf20–O80": 2.52, "Hf23–O215": 2.08, "Hf35–O120": 2.4, "Hf38–O103": 2.51, "Hf39–O105": 2.34, "O91–S226": 1.49, "Si131–O196": 1.61, "Si134–O180": 1.73}, "broken_bonds_angstrom": {"Hf6–O119": 3.01, "Hf7–O184": 2.85, "Hf9–O204": 3.46, "Hf11–O69": 4.1, "Hf11–O163": 3.42, "Hf12–O194": 3.68, "Hf17–O78": 2.87, "Hf20–O50": 2.99, "Hf20–O91": 3.23, "Hf23–O83": 3.23, "Hf23–O180": 2.93, "Hf24–O195": 3.33, "Hf28–O89": 3.16, "Hf34–O86": 3.03, "Hf35–O43": 3.3, "Hf38–O109": 3.0, "Si134–O196": 3.05}}, {"eV_higher": 2.34, "net_spin_moment_mu_B": 0, "new_bonds_angstrom": {"Hf6–O79": 2.37, "Hf10–O210": 2.23, "Hf12–O74": 2.5, "Hf14–O50": 2.35, "Hf20–O80": 2.47, "Hf22–O102": 2.52, "Hf23–O215": 2.22, "Hf35–O120": 2.44, "Hf38–O103": 2.62, "Hf39–O105": 2.36, "O88–S226": 1.88, "O91–S226": 1.46, "Si131–S226": 2.27}, "broken_bonds_angstrom": {"Hf6–O119": 3.02, "Hf8–O91": 3.66, "Hf9–O204": 3.43, "Hf10–O91": 3.51, "Hf10–O220": 3.02, "Hf11–O69": 4.17, "Hf11–O163": 3.24, "Hf12–O194": 3.68, "Hf17–O78": 2.88, "Hf20–O50": 2.99, "Hf20–O91": 4.24, "Hf23–O83": 3.03, "Hf24–O195": 3.32, "Hf28–O89": 3.16, "Hf34–O86": 3.13, "Hf35–O43": 3.25, "Hf38–O109": 2.98, "Hf40–O207": 2.85}}], "r²SCAN": [{"eV_higher": 0.38, "net_spin_moment_mu_B": 2, "new_bonds_angstrom": {"Hf6–O79": 2.37, "Hf10–O210": 2.27, "Hf12–O74": 2.48, "Hf12–O178": 2.82, "Hf14–O50": 2.31, "Hf20–O80": 2.48, "Hf23–O215": 2.08, "Hf35–O120": 2.41, "Hf38–O103": 2.49, "Hf39–O105": 2.33, "O91–S226": 1.5, "Si131–O196": 1.61, "Si134–O180": 1.74}, "broken_bonds_angstrom": {"Hf6–O119": 3.02, "Hf9–O204": 3.43, "Hf11–O69": 4.05, "Hf11–O163": 3.29, "Hf12–O194": 3.66, "Hf20–O50": 3.02, "Hf20–O91": 3.23, "Hf23–O83": 3.21, "Hf23–O180": 2.89, "Hf24–O195": 3.31, "Hf28–O89": 3.16, "Hf34–O86": 3.01, "Hf35–O43": 3.3, "Hf38–O109": 3.03, "Si134–O196": 3.03}}, {"eV_higher": 0.54, "net_spin_moment_mu_B": 0, "new_bonds_angstrom": {"Hf6–O79": 2.3, "Hf8–O119": 2.31, "Hf8–O194": 2.32, "Hf9–O64": 2.66, "Hf10–O210": 2.71, "Hf12–O74": 2.43, "Hf12–O178": 2.82, "Hf14–O50": 2.12, "Hf19–O76": 2.19, "Hf20–O80": 2.42, "Hf23–O215": 2.14, "Hf35–O120": 2.43, "Hf38–O103": 2.77, "Hf39–O105": 2.23, "Hf40–O209": 2.34, "O44–Si136": 1.96, "O91–S226": 1.6, "O100–S226": 1.71, "Si131–O196": 1.59, "Si134–O180": 1.71}, "broken_bonds_angstrom": {"Hf6–O119": 3.72, "Hf7–O184": 3.11, "Hf8–O91": 3.27, "Hf9–O204": 3.6, "Hf10–O220": 3.51, "Hf11–O69": 4.36, "Hf11–O163": 4.2, "Hf12–O194": 4.16, "Hf17–O78": 3.12, "Hf20–O50": 3.39, "Hf23–O83": 2.84, "Hf23–O180": 3.06, "Hf24–O195": 2.94, "Hf25–O100": 2.91, "Hf28–O89": 3.23, "Hf35–O43": 3.5, "Hf38–O109": 2.86, "Si134–O196": 3.59}}, {"eV_higher": 0.74, "net_spin_moment_mu_B": 0, "new_bonds_angstrom": {"Hf6–O79": 2.51, "Hf9–O100": 2.68, "Hf10–O210": 2.23, "Hf10–O219": 2.73, "Hf12–O74": 2.7, "Hf14–O50": 2.26, "Hf19–S226": 2.87, "Hf20–O80": 2.5, "Hf23–O215": 2.21, "Hf35–O120": 2.62, "Hf38–O103": 2.45, "Hf39–O105": 2.4, "O91–S226": 1.55, "Si131–O196": 1.75, "O177–S226": 1.73}, "broken_bonds_angstrom": {"Hf9–O204": 3.22, "Hf10–O91": 3.03, "Hf11–O69": 3.66, "Hf12–O194": 3.2, "Hf20–O50": 3.13, "Hf20–O91": 3.44, "Hf23–O83": 3.17, "Hf24–O195": 3.16, "Hf28–O89": 3.15, "Hf35–O43": 3.27, "Hf38–O109": 3.05}}]}, "charge +3": {"HSE06": [{"eV_higher": 0.65, "net_spin_moment_mu_B": 1, "new_bonds_angstrom": {"Hf6–O79": 2.61, "Hf10–O210": 2.23, "Hf12–O74": 2.72, "Hf14–O50": 2.32, "Hf19–S226": 2.65, "Hf20–O80": 2.53, "Hf23–O215": 2.22, "Hf35–O120": 2.67, "Hf38–O103": 2.7, "Hf39–O105": 2.66, "O91–S226": 1.52, "Si131–S226": 2.24}, "broken_bonds_angstrom": {"Hf9–O204": 3.17, "Hf10–O91": 3.49, "Hf11–O69": 3.79, "Hf12–O194": 3.25, "Hf20–O50": 3.03, "Hf20–O91": 3.84, "Hf23–O83": 2.97, "Hf24–O195": 3.28, "Hf28–O89": 3.03, "Hf35–O43": 3.11, "Hf38–O109": 2.89}}], "r²SCAN": [{"eV_higher": 0.52, "net_spin_moment_mu_B": 1, "new_bonds_angstrom": {"Hf6–O79": 2.55, "Hf10–O210": 2.24, "Hf12–O74": 2.71, "Hf14–O50": 2.29, "Hf19–S226": 2.64, "Hf20–O80": 2.5, "Hf23–O215": 2.23, "Hf35–O120": 2.67, "Hf38–O103": 2.65, "Hf39–O105": 2.52, "O91–S226": 1.53, "Si131–S226": 2.24}, "broken_bonds_angstrom": {"Hf9–O204": 3.2, "Hf10–O91": 3.47, "Hf11–O69": 3.77, "Hf12–O194": 3.21, "Hf20–O50": 3.07, "Hf20–O91": 3.81, "Hf23–O83": 2.92, "Hf24–O195": 3.23, "Hf28–O89": 3.08, "Hf35–O43": 3.11, "Hf38–O109": 2.92}}]}, "charge +2": {"HSE06": [{"eV_higher": 0.07, "net_spin_moment_mu_B": 0, "new_bonds_angstrom": {"Hf6–O79": 2.5, "Hf9–O100": 2.38, "Hf10–O210": 2.35, "Hf14–O50": 2.22, "Hf19–S226": 2.79, "Hf20–O80": 2.62, "Hf23–O215": 2.08, "Hf37–O186": 2.58, "Hf38–O103": 2.65, "Hf39–O105": 2.35, "O91–S226": 1.69, "Si131–O196": 1.61, "Si134–O180": 1.74}, "broken_bonds_angstrom": {"Hf9–O204": 3.11, "Hf11–O69": 3.54, "Hf17–O78": 2.87, "Hf20–O50": 3.19, "Hf20–O91": 3.02, "Hf23–O83": 3.28, "Hf24–O195": 3.04, "Hf28–O89": 3.15, "Hf35–O43": 3.28, "Hf38–O109": 2.9, "Si134–O196": 3.16}}, {"eV_higher": 0.15, "net_spin_moment_mu_B": 0, "new_bonds_angstrom": {"Hf6–O79": 2.25, "Hf9–O100": 2.43, "Hf14–O50": 2.26, "Hf19–S226": 2.59, "Hf20–O80": 2.35, "Hf39–O105": 2.28, "O91–S226": 1.63, "Si131–S226": 2.18}, "broken_bonds_angstrom": {"Hf1–O79": 2.88, "Hf9–O204": 3.17, "Hf11–O69": 3.7, "Hf17–O78": 2.91, "Hf20–O50": 3.07, "Hf20–O91": 3.58, "Hf24–O195": 2.91, "Hf28–O89": 3.19, "Hf35–O43": 3.0}}], "r²SCAN": [{"eV_higher": 0.12, "net_spin_moment_mu_B": 0, "new_bonds_angstrom": {"Hf6–O79": 2.48, "Hf9–O100": 2.37, "Hf10–O210": 2.35, "Hf14–O50": 2.22, "Hf19–S226": 2.79, "Hf20–O80": 2.6, "Hf23–O215": 2.08, "Hf37–O186": 2.59, "Hf38–O103": 2.64, "Hf39–O105": 2.36, "O91–S226": 1.7, "Si131–O196": 1.61, "Si134–O180": 1.74}, "broken_bonds_angstrom": {"Hf9–O204": 3.11, "Hf11–O69": 3.52, "Hf17–O78": 2.84, "Hf20–O50": 3.2, "Hf20–O91": 3.01, "Hf23–O83": 3.27, "Hf24–O195": 3.0, "Hf28–O89": 3.13, "Hf35–O43": 3.28, "Hf38–O109": 2.91, "Si134–O196": 3.15}}, {"eV_higher": 1.04, "net_spin_moment_mu_B": 0, "new_bonds_angstrom": {"Hf8–S226": 2.92, "Hf10–O210": 2.21, "Hf14–O171": 2.45, "Hf19–S226": 2.75, "Si131–S226": 2.23, "O177–S226": 1.68}, "broken_bonds_angstrom": {"Hf28–O89": 2.88}}, {"eV_higher": 1.83, "net_spin_moment_mu_B": 0, "new_bonds_angstrom": {"Hf8–S226": 3.21, "Hf19–S226": 2.63, "Si131–S226": 2.11}, "broken_bonds_angstrom": {"Hf28–O89": 2.88}}]}}, "charges_tried_and_not_held_with_the_passivant": {"r²SCAN": {"−2": "an electron lay in the stack's own empty states, wholly or in part"}}, "run_times": ["r²SCAN relaxation in our DFT code, 45 runs (224 to 225 atoms): 96 to 3,733 s each on 16 vCPUs (AMD EPYC, Intel Xeon, Intel Xeon 6975P-C, Intel Xeon Platinum 8488C).", "search of the defect's forms with the learned potential PET-MAD, 4 runs (224 to 225 atoms): 172 to 383 s each on 16 vCPUs (AMD EPYC, Intel Xeon).", "r²SCAN single point with a search for lower states in our DFT code, 10 runs (224 to 225 atoms): 202 to 649 s each on 16 vCPUs (AMD EPYC, Intel Xeon).", "r²SCAN rough single points on the proposed forms in our DFT code, 5 runs (224 to 225 atoms): 49 to 233 s each on 16 vCPUs (AMD EPYC, Intel Xeon 6975P-C, Intel Xeon Platinum 8488C).", "relaxations with a learned potential, and not DFT, 14 runs (224 to 225 atoms): 7 to 16 s each on one shared H100.", "HSE06 relaxation in our DFT code, 9 runs (224 to 225 atoms): 401 to 3,354 s each on 16 vCPUs (AMD EPYC, AMD EPYC 9755, Intel Xeon 6975P-C, Intel Xeon Platinum 8488C).", "HSE06 single point with a search for lower states in our DFT code (225 atoms): 48 s on one H200.", "HSE06 relaxation in our DFT code, 4 runs (224 to 225 atoms): 651 to 1,659 s each on 32 vCPUs (AMD EPYC).", "HSE06 relaxation in our DFT code (224 atoms): 73 s on one H200.", "HSE06 single point with a search for lower states in our DFT code, 10 runs (224 to 225 atoms): 896 to 2,559 s each on 32 vCPUs (AMD EPYC, Intel Xeon).", "HSE06 relaxation in our DFT code, 11 runs (225 atoms): 24 to 71 s each on one H100.", "HSE06 single point with a search for lower states in our DFT code, 7 runs (225 atoms): 44 to 58 s each on one H100.", "r²SCAN relaxation in our DFT code, 13 runs (225 atoms): 14 to 57 s each on one H100.", "r²SCAN single point with a search for lower states in our DFT code, 4 runs (225 atoms): 15 to 20 s each on one H100.", "HISS single point with a search for lower states in our DFT code, 4 runs (224 to 225 atoms): 58 to 81 s each on one H200.", "TASK single point with a search for lower states in our DFT code, 9 runs (224 to 225 atoms): 191 to 1,108 s each on 16 vCPUs (AMD EPYC, Intel Xeon).", "HISS single point with a search for lower states in our DFT code, 4 runs (225 atoms): 68 to 78 s each on one H100.", "HISS single point with a search for lower states in our DFT code, 5 runs (225 atoms): 1,266 to 4,531 s each on 32 vCPUs (AMD EPYC, Intel Xeon).", "TASK single point with a search for lower states in our DFT code, 4 runs (225 atoms): 15 to 19 s each on one H100."]}